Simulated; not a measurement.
{"formula": "K8Sb2Te", "space_group": "Immm", "property": "spin–orbit splittings at the band edges", "method": {"name": "r²SCAN with spin–orbit coupling", "program": "dft", "known_error": "In our tests on 11 semiconductors with no atom heavier than tellurium, r²SCAN's split-off energies were typically 5% under the measured ones (in Carrier and Wei, arXiv:cond-mat/0403409), while its gaps are usually too narrow, and its spin splittings have had only one test against measurement (Sakano et al., arXiv:1205.3005)."}, "notes": ["The bands, and so the gap, were made self-consistent with spin–orbit coupling, with no atom moved.", "The crystal has an inversion, which with time reversal keeps every level twofold, so no band's spins are split.", "Coordinates of k are in the reciprocal axes of the conventional cell.", "The remaining notes are on the crystal's structure and ground state.", "Without spin–orbit coupling, a narrow gap in r²SCAN+rVV10 of a compound of Sb, Te, Hg or Tl can be too wide as well as too narrow."], "structure": {"cell": {"a": 5.873, "b": 8.299, "c": 17.674}, "sites": [["K", "4g", 0, 0.2794, 0], ["K", "4i", 0, 0, 0.1819], ["K", "8l", 0, 0.2346, 0.3466], ["Sb", "4j", 0.5, 0, 0.3204], ["Te", "2b", 0, 0.5, 0.5]], "relaxed_in": "r²SCAN+rVV10", "starting_structure": "a calculated one from the Alexandria database"}, "values": {"r²SCAN_gap_without_the_coupling_eV": 1.07, "r²SCAN_gap_with_the_coupling_eV": 0.98, "valence_top_at": "zone-boundary point k = (0, 0, 1)", "conduction_bottom_at": "Γ", "valence_spin_splitting_meV": 0, "valence_spin_splitting_coefficient_α_eV_Å": 0, "conduction_spin_splitting_meV": 0, "conduction_spin_splitting_coefficient_α_eV_Å": 0}, "ground_state": {"method": "r²SCAN+rVV10", "program": "dft", "energy_above_hull_meV_per_atom": 2, "magnetic_order": "none"}, "notes_on_the_results": {"notes": ["Without the coupling, neither edge is a threefold level that lies clear of the other bands, so no split-off energy is given."]}, "run_times": {"this_property": ["r²SCAN single point, 2 runs (11 atoms): 7 s (24 k-points) and 19 s (120 k-points) on 4 vCPUs (Intel Xeon).", "r²SCAN single point with band energies (11 atoms, 24 k-points, bands at 58 k-points): 10 s on 16 vCPUs (Intel Xeon).", "r²SCAN single point with band energies (11 atoms, 24 k-points, bands at 16 k-points): 11 s on 4 vCPUs (Intel Xeon).", "r²SCAN+SOC single point with band energies (11 atoms, 24 k-points, with a search for the band edges over many further k-points): 17 s on 16 vCPUs (Intel Xeon).", "Together these used 9.7 vCPU-minutes."]}}